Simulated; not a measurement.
{"formula": "ScRh2Ge", "space_group": "P4/mmm", "property": "relaxed structure and formation energy", "method": {"name": "r²SCAN", "program": "dft", "known_error": "On alloys and other crystals with few anions or none in our tests, it missed measured formation enthalpies by 0.05 eV per atom and volumes by 1.5% on average. Its competing phases and elements may have used any of our builds. Put on one zero, their energies agreed within 0.13 meV per atom in nine of ten, but about one magnetic run in fifty ended in another state."}, "notes": ["A learned potential took the relaxation's first steps, and DFT finished it. No distortion of lower symmetry was looked for, except any that an order of spins or orbitals brings, so the crystal may be unstable against one.", "The hull is built from a list of measured and predicted phases of these elements, in the same method. Most of those were relaxed by a learned potential and then loosely by DFT, which in a few left the potential's cell as it was.", "In our tests the cohesive energies of 22 transition metals missed by 0.4 eV per atom on average, and a compound carries its elements' errors in proportion.", "The states at the Fermi level are averaged over about 0.1 eV.", "The formation energy is relative to hcp Sc (ferromagnetic in r²SCAN, unlike the real metal; the moments lower that metal by about 40 meV per Sc atom), fcc Rh and diamond Ge."], "structure": {"cell": {"a": 4.144, "c": 3.487}, "sites": [["Sc", "1a", 0, 0, 0], ["Rh", "2e", 0, 0.5, 0.5], ["Ge", "1c", 0.5, 0.5, 0]], "relaxed_in": "r²SCAN", "before_relaxation": {"source": "a calculated one from the Alexandria database", "space_group": "P4/mmm", "cell": {"a": 4.202, "c": 3.475}, "sites": [["Sc", "1a", 0, 0, 0], ["Rh", "2e", 0, 0.5, 0.5], ["Ge", "1c", 0.5, 0.5, 0]]}}, "values": {"formation_energy_eV_per_atom": -0.88, "energy_above_hull_meV_per_atom": 53, "cohesive_energy_eV_per_atom": 5.58, "band_gap_eV": 0.0, "states_at_fermi_level_per_eV_per_atom": 0.35, "unenhanced_sommerfeld_coefficient_mJ_per_K2_per_mol_of_atoms": 0.82, "density_g_per_cm3": 8.97, "volume_Å3_per_atom": 14.97, "magnetic_order": "none", "dimensions_of_bonding": 3, "is_polar": false, "nearest_neighbours_Å": {"Rh–Ge": 2.71, "Sc–Rh": 2.71}, "neighbours": {"Sc": "8 Rh at 2.71 Å and 4 Ge at 2.93 Å [cuboctahedron]", "Rh": "4 Sc at 2.71 Å, 4 Ge at 2.71 Å and 4 Rh at 2.93 Å [cuboctahedron]", "Ge": "8 Rh at 2.71 Å and 4 Sc at 2.93 Å [cuboctahedron]"}, "shortest_distances_of_other_pairs_Å": {"Sc–Sc": 3.49, "Ge–Ge": 3.49}, "lowest_mixture_of_other_formulas": [{"formula": "Sc4Rh7Ge6", "space_group": "Im-3m", "share_of_atoms": 0.567, "formation_energy_eV_per_atom": -0.982, "structure_is_from": "the Materials Project"}, {"formula": "Sc2Rh5Ge", "space_group": "Pbam", "share_of_atoms": 0.4, "formation_energy_eV_per_atom": -0.852, "structure_is_from": "Alexandria"}, {"formula": "ScRh", "space_group": "Pm-3m", "share_of_atoms": 0.033, "formation_energy_eV_per_atom": -1.075, "structure_is_from": "the Materials Project"}], "energy_above_that_mixture_meV_per_atom": 53}, "notes_on_the_results": {"notes": ["Another structure of this formula, one from Alexandria in space group I4/mmm, lies 35 meV per atom below the crystal. That structure has a formation energy of −0.914 eV per atom and 14.9 Å³ per atom, and is listed with 4 atoms in its primitive cell. On its own mesh of k-points, that structure's gap is zero in r²SCAN.", "No lower state came from starting with parallel spins."]}, "run_times": {"relaxation_and_ground_state": ["The learned potential PET-MAD, first guess at the structure, which DFT may not use (4 atoms): 9 s on 4 vCPUs (Intel Xeon).", "r²SCAN single point, 4 runs (4 atoms): from 3 s (144 k-points, spin-polarised) to 4 s (500 k-points, spin-polarised, light settings) on 4 vCPUs (AMD EPYC), summing to 14 s.", "r²SCAN relaxation (4 atoms, 600 k-points, 4 steps): 5 s on 4 vCPUs (AMD EPYC).", "r²SCAN relaxation (4 atoms, 3,328 k-points, 5 steps): 10 s on 16 vCPUs (Intel Xeon).", "r²SCAN single point with band energies (4 atoms, 700 k-points, bands at 312 k-points): 8 s on 4 vCPUs (AMD EPYC).", "Together these used 5.1 vCPU-minutes."]}}